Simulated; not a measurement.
{"formula": "Hf2TiNiPd3As4", "space_group": "Pm", "property": "Bader charges", "method": {"name": "r²SCAN, with Bader's analysis of the density", "program": "our DFT code", "known_error": "In our tests on over 100 crystals, our DFT code's and VASP's mean charges of an element differed by 0.01 e in the median, and by about 0.3 e at most, in perchlorates, where our DFT code's match a calculation with all the electrons."}, "notes": ["Sites are numbered by element in the order of the structure's list, and are given only where an element's atoms differ by 0.05 e or more.", "A Bader charge is not an oxidation state: in a salt it's usually smaller, and in an alloy it also counts how the atoms share the space.", "Our own script averages the atoms' charges, and gives any maximum of the density on a bond between two like atoms of a non-metal or metalloid to those atoms.", "Electrons between the atoms, as in an electride, count as an atom's unless the density has a maximum there.", "The values leave out spin–orbit coupling."], "values": {"mean_charges_e": {"Hf": 1.75, "Ti": 1.44, "Ni": -0.16, "Pd": -0.48, "As": -0.83}, "charges_of_unlike_sites_e": {"Hf1": 1.7, "Hf2": 1.79, "Pd1": -0.44, "Pd2": -0.48, "Pd3": -0.52, "As1": -0.64, "As2": -0.76, "As3": -1.13, "As4": -0.81}, "mean_basin_volumes_Å3": {"Hf": 13.5, "Ti": 10.6, "Ni": 12.7, "Pd": 18.1, "As": 20.6}}, "structure": {"cell": {"a": 6.451, "b": 3.832, "c": 7.56, "beta": 90.22}, "sites": [["Hf", "1a", 0, 0, 0], ["Hf", "1b", 0.0845, 0.5, 0.3827], ["Ti", "1a", 0.5032, 0, 0.8773], ["Ni", "1b", 0.1699, 0.5, 0.7498], ["Pd", "1a", 0.3898, 0, 0.2666], ["Pd", "1a", 0.9125, 0, 0.6326], ["Pd", "1b", 0.6875, 0.5, 0.1309], ["As", "1a", 0.3125, 0, 0.5903], ["As", "1a", 0.7917, 0, 0.3209], ["As", "1b", 0.2908, 0.5, 0.0484], ["As", "1b", 0.7688, 0.5, 0.8064]], "relaxed_in": "r²SCAN", "starting_structure": "a calculated one from the Open Quantum Materials Database"}, "ground_state": {"method": "r²SCAN", "program": "our DFT code", "energy_above_hull_meV_per_atom": 13, "magnetic_order": "none"}, "run_times": {"this_property": ["Our DFT code, r²SCAN single point with Bader charges (11 atoms, 480 k-points): 36 s on 16 vCPUs (AMD EPYC)."]}}